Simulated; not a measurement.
{"formula": "C3F4", "space_group": "Pbcn", "property": "phonon spectrum", "method": {"name": "harmonic phonons by finite displacements in r²SCAN+rVV10", "program": "The DFT code for the forces and phonopy 4.13 for the interpolation, with our own scripts for the force constants and sums", "known_error": "In our tests of r²SCAN on insulators without moments, the highest optical frequency at Γ, without any longitudinal shift, was typically 1.3% from the measured one (91 crystals) and the entropy at 298 K 1.2% (62), with nine in ten within about 6 and 4%, but one soft polar mode was 30% too low."}, "notes": ["The force constants are from frozen waves at 8 distinct wavevectors, on a superlattice that is at least 9 Å across.", "The LO–TO splitting is from Born charges and ε∞ found by perturbation theory with r²SCAN.", "The optical frequencies at Γ are without the shift of the longitudinal modes.", "The sums over the modes are given whether or not the crystal survives to each temperature, and leave out anharmonicity and thermal expansion.", "The low modes, which move whole molecules or free atoms against one another, weren't tested against measurement.", "An instability between the calculated wavevectors could be missed, as could a weak one to a uniform strain.", "The Debye temperature is that of a Debye spectrum with the same mean frequency, and can lie far from the usual one, which rests on the sound waves.", "The dispersion's lines are in the reciprocal axes of the conventional cell, and run from Γ up to the wave that doubles the primitive cell. A point with * is interpolated, which is least sure for the lowest branches, and can make a real mode imaginary. At ζ = 0 the longitudinal modes have their shift for that direction. On a superlattice under 10 Å across, a low mode with * can be off by half or more, as one was in our test of HfVGe. Here the interpolation may well make the lowest modes too soft.", "Wavevectors q are in the reciprocal axes of the conventional cell.", "The remaining notes are on the crystal's structure and ground state.", "A real form can lie above another if it is made at high pressure or temperature. DFT can also misrank two forms, as r²SCAN puts rutile above anatase, and hcp Co above bcc.", "In a crystal of molecules, the gap in r²SCAN+rVV10 was typically 35 to 45% narrower than by G₀W₀ in our tests."], "caution": "Some of these results are doubtful; see the notes after them.", "structure": {"cell": {"a": 7.969, "b": 4.954, "c": 8.04}, "sites": [["C", "4c", 0, 0.0842, 0.25], ["C", "8d", 0.0579, 0.346, 0.1927], ["F", "8d", 0.0953, 0.086, 0.8455], ["F", "8d", 0.1574, 0.4776, 0.0929]], "relaxed_in": "r²SCAN+rVV10", "starting_structure": "a measured one from the Crystallography Open Database"}, "values": {"has_imaginary_modes": false, "highest_frequency_cm-1": 1998, "optical_frequencies_at_gamma_cm-1": [55, 56, 58, 62, 70, 72, 75, 77, 86, 86, 91, 96, 97, 99, 110, 111, 115, 120, 127, 133, 134, 210, 213, 214, 220, 223, 230, 237, 247, 263, 265, 267, 271, 271, 272, 274, 275, 507, 507, 509, 510, 555, 556, 558, 559, 624, 626, 626, 627, 714, 714, 716, 717, 769, 770, 770, 771, 890, 890, 891, 904, 909, 909, 913, 915, 959, 982, 983, 1007, 1310, 1328, 1335, 1339, 1347, 1350, 1350, 1352, 1984, 1985, 1991, 1997], "highest_longitudinal_frequency_at_gamma_cm-1": 1998, "frequencies_at_zone_boundary_cm-1": {"q = (0, 0, 1/2)": [38, 38, 42, 42, 63, 63, 66, 66, 73, 73, 79, 79, 83, 83, 95, 95, 99, 99, 117, 117, 125, 125, 130, 130, 215, 215, 218, 218, 222, 222, 243, 243, 264, 264, 269, 269, 273, 273, 274, 274, 508, 508, 508, 508, 555, 555, 558, 558, 625, 625, 626, 626, 715, 715, 715, 715, 770, 770, 770, 770, 889, 889, 897, 897, 910, 910, 918, 918, 971, 971, 1014, 1014, 1320, 1320, 1343, 1343, 1350, 1350, 1360, 1360, 1988, 1988, 1991, 1991], "q = (1/2, 0, 0)": [41, 41, 43, 43, 62, 62, 64, 64, 67, 67, 77, 77, 87, 87, 93, 93, 106, 106, 117, 117, 125, 125, 128, 128, 210, 210, 221, 221, 227, 227, 240, 240, 264, 264, 268, 268, 272, 272, 275, 275, 508, 508, 508, 508, 556, 556, 558, 558, 624, 624, 627, 627, 715, 715, 716, 716, 770, 770, 770, 770, 890, 890, 896, 896, 912, 912, 913, 913, 990, 990, 995, 995, 1338, 1338, 1340, 1340, 1345, 1345, 1353, 1353, 1984, 1984, 1994, 1994], "q = (1/2, 0, 1/2)": [44, 44, 44, 44, 54, 54, 54, 54, 81, 81, 81, 81, 89, 89, 89, 89, 110, 110, 110, 110, 125, 125, 125, 125, 216, 216, 216, 216, 234, 234, 234, 234, 266, 266, 266, 266, 274, 274, 274, 274, 508, 508, 508, 508, 557, 557, 557, 557, 625, 625, 625, 625, 715, 715, 715, 715, 770, 770, 770, 770, 893, 893, 893, 893, 915, 915, 915, 915, 992, 992, 992, 992, 1340, 1340, 1340, 1340, 1349, 1349, 1349, 1349, 1990, 1990, 1990, 1990], "q = (0, 1/2, 0)": [57, 57, 63, 63, 67, 67, 77, 77, 85, 85, 85, 85, 94, 94, 100, 100, 102, 102, 114, 114, 117, 117, 123, 123, 215, 215, 216, 216, 224, 224, 231, 231, 262, 262, 266, 266, 279, 279, 280, 280, 510, 510, 514, 514, 558, 558, 558, 558, 625, 625, 626, 626, 713, 713, 716, 716, 768, 768, 769, 769, 910, 910, 911, 911, 917, 917, 940, 940, 973, 973, 995, 995, 1324, 1324, 1340, 1340, 1341, 1341, 1370, 1370, 1984, 1984, 1993, 1993], "q = (1/2, 1/2, 1/2)": [64, 64, 64, 64, 71, 71, 71, 71, 84, 84, 84, 84, 87, 87, 87, 87, 112, 112, 112, 112, 125, 125, 125, 125, 213, 213, 213, 213, 229, 229, 229, 229, 264, 264, 264, 264, 280, 280, 280, 280, 511, 511, 511, 511, 558, 558, 558, 558, 625, 625, 625, 625, 715, 715, 715, 715, 769, 769, 769, 769, 907, 907, 907, 907, 927, 927, 927, 927, 988, 988, 988, 988, 1329, 1329, 1329, 1329, 1359, 1359, 1359, 1359, 1988, 1988, 1988, 1988], "q = (0, 1/2, 1/2)": [64, 64, 64, 64, 73, 73, 73, 73, 82, 82, 82, 82, 93, 93, 93, 93, 108, 108, 108, 108, 122, 122, 122, 122, 216, 216, 216, 216, 227, 227, 227, 227, 264, 264, 264, 264, 280, 280, 280, 280, 511, 511, 511, 511, 558, 558, 558, 558, 625, 625, 625, 625, 715, 715, 715, 715, 769, 769, 769, 769, 909, 909, 909, 909, 926, 926, 926, 926, 987, 987, 987, 987, 1327, 1327, 1327, 1327, 1360, 1360, 1360, 1360, 1988, 1988, 1988, 1988], "q = (1/2, 1/2, 0)": [68, 68, 68, 68, 70, 70, 75, 75, 79, 79, 81, 81, 88, 88, 97, 97, 102, 102, 109, 109, 123, 123, 128, 128, 213, 213, 214, 214, 226, 226, 233, 233, 261, 261, 266, 266, 279, 279, 280, 280, 511, 511, 512, 512, 558, 558, 558, 558, 624, 624, 626, 626, 714, 714, 715, 715, 768, 768, 769, 769, 908, 908, 910, 910, 923, 923, 926, 926, 982, 982, 996, 996, 1326, 1326, 1341, 1341, 1341, 1341, 1367, 1367, 1984, 1984, 1993, 1993]}, "dispersion_cm-1": {"(ζ, 0, 0)": {"ζ = 0": [0, 0, 0, 55, 56, 58, 62, 70, 72, 75, 77, 86, 86, 91, 96, 97, 99, 110, 111, 115, 121, 127, 133, 134, 210, 213, 214, 222, 223, 230, 237, 247, 263, 265, 267, 271, 271, 272, 274, 275, 507, 507, 509, 510, 555, 556, 558, 559, 624, 626, 626, 627, 714, 714, 716, 717, 770, 770, 770, 771, 890, 890, 891, 904, 909, 911, 913, 915, 982, 983, 994, 1007, 1328, 1335, 1339, 1347, 1350, 1350, 1350, 1352, 1984, 1985, 1991, 1997], "ζ = 1/4*": [21, 23, 34, 56, 57, 58, 60, 63, 73, 74, 79, 84, 85, 87, 93, 97, 103, 107, 112, 119, 121, 127, 130, 132, 210, 211, 220, 222, 222, 233, 234, 245, 263, 266, 266, 270, 272, 272, 275, 275, 507, 507, 509, 510, 555, 557, 557, 559, 624, 625, 626, 627, 714, 714, 715, 717, 770, 770, 770, 771, 890, 891, 891, 902, 910, 912, 913, 914, 985, 986, 993, 1004, 1332, 1337, 1339, 1345, 1346, 1348, 1351, 1354, 1984, 1985, 1992, 1996], "ζ = 1/2": [41, 41, 43, 43, 62, 62, 64, 64, 67, 67, 77, 77, 87, 87, 93, 93, 106, 106, 117, 117, 125, 125, 128, 128, 210, 210, 221, 221, 227, 227, 240, 240, 264, 264, 268, 268, 272, 272, 275, 275, 508, 508, 508, 508, 556, 556, 558, 558, 624, 624, 627, 627, 715, 715, 716, 716, 770, 770, 770, 770, 890, 890, 896, 896, 912, 912, 913, 913, 990, 990, 995, 995, 1338, 1338, 1340, 1340, 1345, 1345, 1353, 1353, 1984, 1984, 1994, 1994]}, "(0, ζ, 0)": {"ζ = 0": [0, 0, 0, 55, 56, 58, 62, 70, 72, 75, 77, 86, 86, 91, 96, 97, 99, 110, 111, 115, 120, 127, 133, 134, 210, 213, 214, 220, 223, 230, 237, 247, 263, 267, 267, 271, 271, 272, 274, 275, 507, 507, 510, 515, 555, 556, 558, 559, 624, 626, 626, 627, 714, 714, 716, 717, 769, 770, 770, 771, 890, 891, 904, 909, 909, 913, 915, 957, 959, 982, 983, 1007, 1310, 1328, 1335, 1339, 1347, 1350, 1352, 1386, 1984, 1985, 1991, 1998], "ζ = 1/4*": [33, 37, 56, 59, 61, 68, 69, 71, 79, 79, 82, 88, 89, 96, 100, 102, 102, 105, 106, 110, 116, 125, 127, 128, 212, 214, 216, 218, 221, 228, 232, 242, 262, 264, 265, 270, 275, 276, 277, 278, 508, 509, 512, 515, 556, 558, 558, 559, 624, 625, 626, 627, 712, 714, 714, 719, 769, 769, 770, 770, 903, 905, 909, 910, 912, 914, 918, 953, 964, 980, 987, 1003, 1315, 1331, 1333, 1339, 1343, 1347, 1359, 1381, 1984, 1985, 1991, 1996], "ζ = 1/2": [57, 57, 63, 63, 67, 67, 77, 77, 85, 85, 85, 85, 94, 94, 100, 100, 102, 102, 114, 114, 117, 117, 123, 123, 215, 215, 216, 216, 224, 224, 231, 231, 262, 262, 266, 266, 279, 279, 280, 280, 510, 510, 514, 514, 558, 558, 558, 558, 625, 625, 626, 626, 713, 713, 716, 716, 768, 768, 769, 769, 910, 910, 911, 911, 917, 917, 940, 940, 973, 973, 995, 995, 1324, 1324, 1340, 1340, 1341, 1341, 1370, 1370, 1984, 1984, 1993, 1993]}, "(0, 0, ζ)": {"ζ = 0": [0, 0, 0, 55, 56, 58, 62, 70, 72, 75, 77, 86, 86, 91, 96, 97, 99, 111, 111, 115, 120, 127, 133, 134, 210, 213, 214, 220, 224, 230, 237, 247, 263, 265, 267, 271, 271, 272, 274, 275, 507, 507, 509, 510, 555, 556, 558, 559, 624, 626, 626, 627, 714, 714, 716, 717, 769, 770, 770, 771, 890, 890, 891, 904, 909, 909, 915, 919, 959, 982, 1007, 1022, 1310, 1328, 1339, 1347, 1350, 1350, 1352, 1368, 1984, 1985, 1991, 1997], "ζ = 1/4*": [21, 22, 34, 51, 54, 62, 63, 70, 74, 76, 76, 83, 87, 89, 89, 95, 99, 109, 115, 116, 119, 128, 131, 132, 212, 215, 216, 219, 222, 227, 239, 246, 263, 265, 268, 270, 271, 273, 274, 275, 507, 507, 509, 510, 555, 556, 558, 559, 624, 626, 626, 627, 714, 714, 715, 717, 769, 770, 770, 771, 890, 890, 893, 902, 909, 910, 916, 919, 963, 979, 1009, 1020, 1313, 1326, 1340, 1347, 1348, 1352, 1354, 1365, 1986, 1986, 1990, 1995], "ζ = 1/2": [38, 38, 42, 42, 63, 63, 66, 66, 73, 73, 79, 79, 83, 83, 95, 95, 99, 99, 117, 117, 125, 125, 130, 130, 215, 215, 218, 218, 222, 222, 243, 243, 264, 264, 269, 269, 273, 273, 274, 274, 508, 508, 508, 508, 555, 555, 558, 558, 625, 625, 626, 626, 715, 715, 715, 715, 770, 770, 770, 770, 889, 889, 897, 897, 910, 910, 918, 918, 971, 971, 1014, 1014, 1320, 1320, 1343, 1343, 1350, 1350, 1360, 1360, 1988, 1988, 1991, 1991]}}, "density_of_states": {"bin_width_cm-1": 100, "percent_of_modes": [19, 9, 19, 0, 0, 10, 5, 10, 1, 12, 1, 0, 0, 10, 0, 0, 0, 0, 0, 5]}, "mean_frequency_cm-1": 580, "mean_frequency_by_element_cm-1": {"C": 891, "F": 346}, "debye_temperature_of_the_mean_frequency_K": 1112, "widest_gap_cm-1": 598, "branch_groups": [{"branches": 24, "range_cm-1": [0, 134], "kinetic_energy_percent": {"F": 79, "C": 21}}, {"branches": 8, "range_cm-1": [210, 247], "kinetic_energy_percent": {"F": 85, "C": 15}}, {"branches": 8, "range_cm-1": [261, 281], "kinetic_energy_percent": {"F": 89, "C": 11}}, {"branches": 4, "range_cm-1": [507, 515], "kinetic_energy_percent": {"F": 84, "C": 16}}, {"branches": 4, "range_cm-1": [555, 559], "kinetic_energy_percent": {"C": 54, "F": 46}}, {"branches": 4, "range_cm-1": [624, 627], "kinetic_energy_percent": {"C": 93}}, {"branches": 4, "range_cm-1": [712, 719], "kinetic_energy_percent": {"F": 95}}, {"branches": 4, "range_cm-1": [768, 771], "kinetic_energy_percent": {"C": 92}}, {"branches": 12, "range_cm-1": [889, 1022], "kinetic_energy_percent": {"C": 64, "F": 36}}, {"branches": 8, "range_cm-1": [1310, 1386], "kinetic_energy_percent": {"C": 88, "F": 12}}, {"branches": 4, "range_cm-1": [1984, 1998], "kinetic_energy_percent": {"C": 95}}], "zero_point_energy_meV_per_atom": 107.8, "vibrational_free_energy_meV_per_atom": {"50 K": 107, "100 K": 105, "200 K": 94, "298 K": 77, "600 K": -5, "1000 K": -162}, "vibrational_entropy_J_per_K_mol_atoms": {"50 K": 2.7, "100 K": 7.0, "200 K": 14.0, "298 K": 19.4, "600 K": 31.9, "1000 K": 42.9}, "isochoric_heat_capacity_J_per_K_mol_atoms": {"50 K": 4.6, "100 K": 8.1, "200 K": 12.2, "298 K": 15.1, "600 K": 20.3, "1000 K": 22.8}, "isochoric_specific_heat_at_298_K_J_per_g_K": 0.943, "mean_on_site_force_constant_N_per_m": {"C": 775, "F": 253}, "rms_displacement_along_one_axis_at_298_K_Å": null, "rms_displacement_along_one_axis_at_0_K_Å": null, "rms_displacement_by_axis_at_298_K_Å": null}, "ground_state": {"method": "r²SCAN+rVV10", "program": "dft", "energy_above_hull_meV_per_atom": 649, "magnetic_order": "none"}, "notes_on_the_results": {"notes": ["No mode is imaginary at the wavevectors that were calculated. Between them the interpolation dips to 7i cm⁻¹ in a few modes, which is probably its own error. Calculated directly at q = (1/6, 0, 1/6), where it gave 7i, the lowest mode is 17 cm⁻¹.", "The zone's boundary is listed only where a wave doubles the cell. The softest mode there has 68% of its kinetic energy on F and 32% on C, and moves the atoms mostly along b.", "The displacements are unsettled and may be far off, and the sums at 50 to 200 K are less sure than the rest, since they rest on the longest waves, which the interpolation makes too soft.", "The remaining notes are on the crystal's structure and ground state.", "Its volume ends 10% smaller than in the measured structure from which it began. The calculation leaves out thermal and zero-point expansion.", "Another structure of this formula, a measured one (COD 7150448) in space group P2_1/c, made of separate C₆F₈ molecules, lies 299 meV per atom below the crystal."]}, "run_times": {"this_property": ["r²SCAN+rVV10 single point, 2 runs (28 atoms): 16 s (48 k-points) and 24 s (32 k-points) on 4 vCPUs (Intel Xeon).", "r²SCAN+rVV10 single point, 121 runs: from 4 s (28 atoms, 32 k-points) to 2.9 min (168 atoms, 8 k-points) on 16 vCPUs, summing to 57 min.", "r²SCAN DFPT permittivity and Born charges with their ground state (28 atoms, 45 k-points, further k-points of its own for the field's response): 15 s on 16 vCPUs (Intel Xeon).", "phonopy, phonon spectrum and thermal properties from given force constants (28 atoms): 5 s on 4 vCPUs (AMD EPYC).", "phonopy, phonon density of states from given force constants (28 atoms): 3 s on 4 vCPUs (AMD EPYC).", "phonopy, phonon dispersion from given force constants (28 atoms): 2 s on 4 vCPUs (AMD EPYC).", "Together these used 15 vCPU-hours."]}}